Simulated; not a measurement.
{"fragment": "CH2CC", "formula": "C3H2", "face": "Mo₅Si₃(110)", "about": "Part of a network of reactions for the thermal atomic layer deposition of Mo5Si3 on itself. The slab was cut from the crystal at rev-vdW-DF2's lattice (a = 9.661, c = 4.905 Å), and is 6.8 Å thick, with its lowest 39% of atoms held and Si outermost. In rev-vdW-DF2 it had the lowest surface energy of 18 endings of 3 low-index faces that aren't polar, each in its smallest cell, at chemical potentials midway between those of the film's equilibria with its two neighbouring solids. In rev-vdW-DF2's tests of this slab with Cl, CO and an adatom, a finer k-mesh than the energies' moved an energy of adsorption by up to 0.01 eV (0.7%), a wider cell (where the site was the same) by 0.010 eV (0.5%), and more held layers by 0.11 eV (5.8%), where the percentages are of those energies' mean size.", "method": "Plane-wave PAW DFT. rev-vdW-DF2 made the structures and vibrations, from starts that learned potentials proposed, and r²SCAN+rVV10, optB88-vdW and RPBE are single points on those structures. optB88-vdW is close kin to rev-vdW-DF2, so their agreement shows little, and RPBE has no dispersion, so it binds large fragments too weakly. A star marks what is adsorbed. Each fragment is alone in its cell on a clean face, where a film that grows is crowded and rough. Energies are electronic, with no zero-point energy unless they say so. The slab is Mo30Si24, with its lowest 21 atoms held, in a cell of 1.01 nm² by 22.5 Å, with a dipole correction. Its k-mesh is 2×2 shifted for structures and 3×3 for energies, which are extrapolated from a Gaussian smearing of 0.2 eV. Each energy had a search for lower electronic states. rev-vdW-DF2's also tested for a magnet, and the other methods have spin only where it found one. Free molecules and solids were relaxed in rev-vdW-DF2 too, in cells and meshes of their own, and each method has one cutoff for them and the slab. Atoms count as bonded within 1.22 times the sum of their covalent radii plus 0.1 Å, and hollows of different stacking aren't told apart. Wavenumbers are with the slab held still, so by the reduced mass the stretch of a bond to one of its atoms is too low, by up to about half where that atom is much the lighter.", "search": "The learned potential PET-MAD relaxed 112 starts, which were made by docking it at random sites. It then tried 64 changes to the lowest. Another learned potential relaxed 144 more starts. DFT relaxed 4 of the proposed structures.", "known_errors": ["Against 9 binding energies of H, O and small molecules on Ru, Rh and Ir, derived from measurements, the mean absolute error was 0.33 eV (29% of the mean size) in rev-vdW-DF2, 0.49 (43%) in r²SCAN+rVV10, 0.33 (29%) in optB88-vdW and 0.29 (25%) in RPBE. In rev-vdW-DF2, all of them were too strong. RPBE's error is mostly that of NH₃ and two alkanes, which it binds too weakly or not at all. In rev-vdW-DF2, 7 differences between them of over 0.2 eV (0.61 on average) were 25% off, and 100% had the right sign. So rev-vdW-DF2 missed our pass mark (0.2 eV and 25%, with differences under 50% off and 85% right in sign). Trends between faces are barely tested. No measured case had a halogen, a precursor or a large ligand, or was on Mo or a compound.", "A random 75 early fragments were searched again, about three times as hard and from another seed. In rev-vdW-DF2 that found a state over 0.1 eV lower (3% of a mean formation energy) in 6 of them, by at most 0.8 eV. The larger ones among them had had about 50 to 65 starts on PET-MAD, where later ones have 112."], "first_starts_that_became_something_else_on_PET-MAD": {"cyclo[CCCH2]*": 1}, "formation_energy_eV": {"reaction": "3 CH4(g) → CH2CC* + 5 H2(g)", "rev-vdW-DF2": 3.91, "r²SCAN+rVV10": 4.37, "optB88-vdW": 3.92, "RPBE": 4.94, "range": "1.03 eV, 24% of their mean size (0.46 eV without RPBE)", "signs": "agree"}, "in_rev-vdW-DF2": {"bonded": "C to 2 Mo and 1 Si; C to 2 Mo; C to 1 Mo", "bonds_to_the_slab_Å": {"C1–Si(s)": [1.79], "C1–Mo(s)": [2.21, 2.26], "C2–Mo(s)": [2.16, 2.25], "C3–Mo(s)": [2.46]}, "own_bonds_Å": {"C1–C2": 1.35, "C2–C3": 1.4, "C3–H4": 1.09, "C3–H5": 1.09}, "bader_charge_e": -1.48, "bader_charges_e": {"C1": -1.13, "C2": -0.32, "C3": -0.12, "H4": 0.04, "H5": 0.05}, "work_function_eV": {"clean": 4.92, "with_it": 4.71}, "d_band_centre_of_the_bonded_atoms_when_clean_eV": -0.32, "largest_move_of_a_slab_atom_Å": 0.28, "wavenumbers_cm-1": "198 225 325 350 362 481 541 738 891 1026 1139 1422 1588 3008 3097", "poses_and_their_eV_above_it_on_the_structures_mesh": [["C to 2 Mo and 1 Si; C to 2 Mo; C to 1 Mo", 0.0], ["C to 2 Mo and 1 Si; C to 1 Mo", 0.11], ["C to 2 Mo; C to 1 Mo; C to 1 Si", 0.14], ["C to 2 Mo; C to 1 Mo", 0.32]], "structure_Å": "C1 0.00 0.00 0.28; C2 -0.84 0.88 0.87; C3 -2.06 0.72 1.53; H4 -2.70 1.58 1.70; H5 -2.18 -0.12 2.23; Si(s) 1.03 -0.97 -0.82; Mo(s) -0.02 1.91 -0.85; Mo(s) -2.00 -0.15 -0.77"}, "run_times": ["a search for a fragment's poses with the learned potential PET-MAD (59 atoms): 387 s on 16 vCPUs (AMD EPYC).", "relaxations with a learned potential, and not DFT (59 atoms): 21 s on one shared H100.", "rev-vdW-DF2 relaxation of a slab, 5 runs (54 to 59 atoms): 20 to 136 s each on 16 vCPUs (AMD EPYC, Intel Xeon).", "rev-vdW-DF2 single point on a slab, with a search for lower electronic states, 3 runs (54 to 59 atoms): 14 to 131 s each on 16 vCPUs (AMD EPYC, Intel Xeon).", "r²SCAN+rVV10 single point on a slab, with a search for lower electronic states, 2 runs (54 to 59 atoms): 105 to 207 s each on 16 vCPUs (Intel Xeon).", "optB88-vdW single point on a slab, with a search for lower electronic states, 2 runs (54 to 59 atoms): 19 to 32 s each on 16 vCPUs (AMD EPYC).", "RPBE single point on a slab, with a search for lower electronic states, 2 runs (54 to 59 atoms): 16 to 23 s each on 16 vCPUs (AMD EPYC).", "rev-vdW-DF2 force constants of an adsorbate by finite differences in the DFT code (59 atoms): 664 s on 16 vCPUs (AMD EPYC)."]}